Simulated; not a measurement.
{"formula": "K3Ru2O6", "space_group": "R3", "property": "relaxed structure and formation energy", "method": {"name": "r²SCAN", "program": "dft", "known_error": "On oxides and halides in our tests, it missed measured formation enthalpies by 0.07 eV per atom and volumes by 1% on average. Its competing phases and elements may have used any of our builds. Put on one zero, their energies agreed within 0.13 meV per atom in nine of ten, but about one magnetic run in fifty ended in another state."}, "notes": ["A learned potential took the relaxation's first steps, and DFT finished it. No distortion of lower symmetry was looked for, except any that an order of spins or orbitals brings, so the crystal may be unstable against one.", "The hull is built from a list of measured and predicted phases of these elements, in the same method. Most of those were relaxed by a learned potential and then loosely by DFT, which in a few left the potential's cell as it was.", "In our tests the cohesive energies of 22 transition metals missed by 0.4 eV per atom on average, and a compound carries its elements' errors in proportion.", "A label such as K1 counts that element's sites, in the structure's order.", "The formation energy is relative to bcc K, hcp Ru and O₂ molecules.", "Our list of phases has no other structure of this formula, so none was compared.", "Its gap is called direct or indirect in the zone of the magnetic cell, which is twice as large as the crystal's primitive cell and folds its bands.", "The calculation leaves out spin–orbit coupling, which is strong on Ru, and can change or remove the moments, and with them the order and any gap.", "r²SCAN can choose the wrong magnetic order, or give one to a crystal that really has none."], "caution": "Some of these results are doubtful; see the notes after them.", "structure": {"cell": {"a": 10.832, "c": 10.332}, "sites": [["K", "9b", 0.0246, 0.3963, 0.0034], ["K", "9b", 0.0652, 0.7048, 0.6667], ["Ru", "3a", 0, 0, 0.1696], ["Ru", "3a", 0, 0, 0.4084], ["Ru", "3a", 0, 0, 0.669], ["Ru", "3a", 0, 0, 0.9067], ["O", "9b", 0.0211, 0.1437, 0.0385], ["O", "9b", 0.0303, 0.1459, 0.5388], ["O", "9b", 0.1539, 0.1304, 0.2834], ["O", "9b", 0.158, 0.1215, 0.7925]], "relaxed_in": "r²SCAN", "before_relaxation": {"source": "a guess, made by putting other elements into another crystal's structure, and relaxing or resizing it with learned potentials", "space_group": "R3", "cell": {"a": 10.759, "c": 10.387}, "sites": [["K", "9b", 0.0224, 0.3934, 0], ["K", "9b", 0.0639, 0.7039, 0.6621], ["Ru", "3a", 0, 0, 0.1679], ["Ru", "3a", 0, 0, 0.4081], ["Ru", "3a", 0, 0, 0.6678], ["Ru", "3a", 0, 0, 0.9073], ["O", "9b", 0.02, 0.1435, 0.0382], ["O", "9b", 0.0315, 0.1476, 0.5378], ["O", "9b", 0.1515, 0.1294, 0.2866], ["O", "9b", 0.1562, 0.1205, 0.7888]]}}, "values": {"formation_energy_eV_per_atom": -1.469, "energy_above_hull_meV_per_atom": 0, "cohesive_energy_eV_per_atom": 4.4, "band_gap_eV": 0.65, "gap_is_direct": false, "least_direct_gap_eV": 0.68, "density_g_per_cm3": 3.94, "volume_Å3_per_atom": 15.91, "magnetic_order": "antiferromagnetic", "kind_of_order_is_decided_in_this_method": true, "net_moment_μB_per_formula_unit": 0.0, "dimensions_of_bonding": 3, "is_polar": true, "nearest_neighbours_Å": {"Ru–O": 1.95, "K–O": 2.6}, "neighbours": {"K1": "6 O at 2.66 to 2.84 Å [1 more O at 3.52 Å]", "K2": "7 O (6 at 2.60 to 2.95 and 1 at 3.33 Å) and 1 Ru at 3.28 Å [1 more O at 3.90 Å]", "Ru1, Ru3 and Ru4": "6 O at 1.95 to 2.01 Å and 1 Ru at 2.45 to 2.47 Å [RuO₆ octahedron, angles 78 to 100°]", "Ru2": "6 O (3 at 1.98 and 3 at 2.02 Å) and 1 Ru at 2.47 Å [RuO₆ octahedron, angles 79 to 101°]", "O1, O2 and O4": "2 Ru at 1.95 to 2.01 Å (77 to 86° apart) and 3 K at 2.60 to 2.95 Å", "O3": "2 Ru at 1.95 and 2.02 Å (77° apart) and 4 K (3 at 2.68 to 2.83 and 1 at 3.33 Å)"}, "shortest_distances_of_other_pairs_Å": {"K–Ru": 3.24, "K–K": 3.58}, "lowest_mixture_of_other_formulas": [{"formula": "K3RuO4", "space_group": "P-1", "share_of_atoms": 0.436, "formation_energy_eV_per_atom": -1.488, "structure_is_by_analogy": true}, {"formula": "K2Ru3O7", "space_group": "Pnma", "share_of_atoms": 0.436, "formation_energy_eV_per_atom": -1.373, "structure_is_by_analogy": true}, {"formula": "K2RuO4", "space_group": "P2_1/c", "share_of_atoms": 0.127, "formation_energy_eV_per_atom": -1.506, "structure_is_by_analogy": true}], "energy_above_that_mixture_meV_per_atom": -29}, "notes_on_the_results": {"notes": ["Through its 6 O, each Ru shares faces with 2 Ru. That count leaves out K.", "The relaxed crystal is itself among the listed phases, one built by analogy with a form of K₃Ir₂O₆.", "Without a U, the gap in r²SCAN of a compound with moments on an open d shell can be several times too narrow."]}, "run_times": {"relaxation_and_ground_state": ["The learned potential PET-MAD, first guess at the structure, which DFT may not use (22 atoms): 13 s on 4 vCPUs (AMD EPYC).", "r²SCAN single point, 21 runs (spin-polarised): from 14 s (22 atoms, 54 k-points, light settings) to 15 min (44 atoms, 32 k-points, light settings) on 16 vCPUs, summing to 54 min.", "r²SCAN relaxation, 10 runs: from 12 s (22 atoms, 4×4×4 k-mesh, 10 steps) to 2.9 min (44 atoms, 32 k-points, spin-polarised, 12 steps) on 16 vCPUs (AMD EPYC), summing to 8.4 min.", "r²SCAN single point, 33 runs (spin-polarised): from 6 s (22 atoms, 54 k-points, light settings) to 3.5 min (44 atoms, 64 k-points) on 16 vCPUs, summing to 18 min.", "r²SCAN single point (22 atoms, 54 k-points, light settings): 23 s on 4 vCPUs (Intel Xeon).", "r²SCAN relaxation, 3 runs (44 atoms, 32 k-points, spin-polarised): from 5.4 min (7 steps) to 34 min (14 steps) on 16 vCPUs, summing to 49 min.", "r²SCAN relaxation, 2 runs (44 atoms, spin-polarised): 45 min (60 k-points, 6 steps) and 46 min (32 k-points, 7 steps) on 32 vCPUs (Intel Xeon).", "r²SCAN relaxation, with its SCF unconverged, 2 runs (44 atoms, spin-polarised): 5.8 min (60 k-points) and 13 min (32 k-points) on 16 vCPUs.", "r²SCAN single point with band energies, 2 runs (44 atoms, 64 k-points, spin-polarised): 99 s (bands at 22 k-points) and 4.2 min (bands at 130 k-points) on 16 vCPUs (AMD EPYC).", "Together these used 89 vCPU-hours."]}}